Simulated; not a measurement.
{"formula": "V2WRu", "space_group": "Fm-3m", "property": "Bader charges", "method": {"name": "r²SCAN, with Bader's analysis of the density", "program": "our DFT code", "known_error": "In our tests on over 100 crystals, our DFT code's and VASP's mean charges of an element differed by 0.01 e in the median, and by about 0.3 e at most, in perchlorates, where our DFT code's match a calculation with all the electrons."}, "notes": ["A Bader charge is not an oxidation state: in a salt it's usually smaller, and in an alloy it also counts how the atoms share the space.", "Our own script averages the atoms' charges, and gives any maximum of the density on a bond between two like atoms of a non-metal or metalloid to those atoms.", "Electrons between the atoms, as in an electride, count as an atom's unless the density has a maximum there.", "The values leave out spin–orbit coupling."], "structure": {"cell": {"a": 6.051}, "sites": [["V", "8c", 0.25, 0.25, 0.25], ["W", "4a", 0, 0, 0], ["Ru", "4b", 0.5, 0.5, 0.5]], "relaxed_in": "r²SCAN", "starting_structure": "a calculated one from the Alexandria database"}, "values": {"mean_charges_e": {"V": 0.96, "W": -0.63, "Ru": -1.28}, "mean_basin_volumes_Å3": {"V": 9.6, "W": 18.1, "Ru": 18.1}}, "ground_state": {"method": "r²SCAN", "program": "our DFT code", "energy_above_hull_meV_per_atom": 39, "magnetic_order": "none"}, "run_times": {"this_property": ["Our DFT code, r²SCAN single point with Bader charges (4 atoms, 16×16×16 k-mesh): 11 s on 4 vCPUs (AMD EPYC)."]}}